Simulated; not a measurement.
{"step": "CH3CH2CCH* → CH3CH2CC* + H*", "face": "CoSi₂(110)", "about": "Part of a network of reactions for the thermal atomic layer deposition of CoSi2 on itself. The slab was cut from the crystal at rev-vdW-DF2's lattice (a = 5.349 Å), and is 7.6 Å thick, with its lowest 60% of atoms held and Co and Si outermost. In rev-vdW-DF2 its surface energy is 16% above that of the lowest face that was tried, (111), at chemical potentials midway between those of the film's equilibria with its two neighbouring solids. In rev-vdW-DF2's tests of this slab with Cl, CO and an adatom, a finer k-mesh than the energies' moved an energy of adsorption by up to 0.03 eV (1.8%), a wider cell (where the site was the same) by 0.02 eV (1.3%), and more held layers by 0.03 eV (1.8%), where the percentages are of those energies' mean size.", "method": "Plane-wave PAW DFT in our DFT code. rev-vdW-DF2 made the structures and vibrations, from starts that learned potentials proposed, and r²SCAN+rVV10, optB88-vdW and RPBE are single points on those structures. optB88-vdW is close kin to rev-vdW-DF2, so their agreement shows little, and RPBE has no dispersion, so it binds large fragments too weakly. A star marks what is adsorbed. Each fragment is alone in its cell on a clean face, where a film that grows is crowded and rough. Energies are electronic, with no zero-point energy unless they say so. The slab is Co30Si60, with its lowest 54 atoms held, in a cell of 1.21 nm² by 25 Å, with a dipole correction. Its k-mesh is 2×2 shifted for structures and 3×3 shifted for energies, which are extrapolated from a Gaussian smearing of 0.2 eV. Each energy had a search for lower electronic states. rev-vdW-DF2's also tested for a magnet, and the other methods have spin only where it found one. Wavenumbers are with the slab held still, so by the reduced mass the stretch of a bond to one of its atoms is too low, by up to about half where that atom is much the lighter. Reactants and products are each at their lowest found, and apart, from runs that aren't among those timed here. Free molecules and solids were relaxed in rev-vdW-DF2 too, in cells and meshes of their own, and each method has one cutoff for them and the slab. Atoms count as bonded within 1.22 times the sum of their covalent radii plus 0.1 Å, and hollows of different stacking aren't told apart.", "search": "The learned potential PET-MAD began 18 scans and 40 guesses with the bonds half made, and refined the lowest, which it also tried at 24 other places. Another learned potential climbed from 32 copies of the lowest tops. DFT tried 4 of the lowest paths, and a lower one may exist. Moves between sites and conformers are taken to be faster than the step. One calculator jumped between all these structures, which is the likely cause of any warning on its trajectory's energy.", "known_errors": ["Against 15 barriers of small molecules on Ru, Rh, Ir and NiAl, derived from measurements (three are those of functionals that match molecular beams, one of them RPBE), the mean absolute error was 0.41 eV (46% of the mean size) in rev-vdW-DF2, 0.50 (55%) in r²SCAN+rVV10, 0.35 (39%) in optB88-vdW and 0.16 (18%) in RPBE. On average rev-vdW-DF2 put the 7 from the gas 0.56 eV (77%) too low, the 5 splittings on the surface 0.29 eV (31%) too low and the 3 recombinations 0.28 eV (22%) too high. In rev-vdW-DF2, 29 differences between them of over 0.2 eV (0.87 on average) were 58% off, and 86% had the right sign. So rev-vdW-DF2 missed our pass mark (0.2 eV and 25%, with differences under 50% off and 85% right in sign). RPBE met it. Trends between faces are barely tested. No measured case had a halogen, a precursor or a large ligand, or was on Mo or a silicide.", "A random 162 steps were searched again on PET-MAD alone, about three times as hard and from another seed. In rev-vdW-DF2 its top was over 0.1 eV lower (about 14% of a typical barrier) in 24, and that much higher in 11. Only 10 of the lower ones were converged saddles that lead to the products, and those were at most 0.5 eV lower.", "As a test of the program alone, VASP made r²SCAN+rVV10 single points on the same structures for 1099 steps of smaller fragments without spin. Its barriers differed from our DFT code's by a mean 0.004 eV (0.6% of their mean size), and by at most 0.03."], "outcome": "The top is a saddle that was converged on DFT's forces, with a negative curvature along its mode. DFT relaxations from its two sides gave the structures before and after it. Those could stop at 0.05 eV/Å, so either may be a shelf and no true minimum.", "top_above_the_reactants_eV": {"rev-vdW-DF2": 1.75, "r²SCAN+rVV10": 1.88, "optB88-vdW": 1.82, "RPBE": 1.8, "range": "0.13 eV, 7% of their mean size (0.13 eV without RPBE)"}, "top_above_the_free_molecule_eV": {"rev-vdW-DF2": -0.88, "r²SCAN+rVV10": -1.1, "optB88-vdW": -0.74, "RPBE": 0.12, "range": "1.22 eV, 172% of their mean size (0.36 eV without RPBE)", "signs": "differ, but only by RPBE's"}, "reaction_energy_eV": {"rev-vdW-DF2": 0.93, "r²SCAN+rVV10": 0.89, "optB88-vdW": 0.94, "RPBE": 0.96, "range": "0.07 eV, 8% of their mean size (0.05 eV without RPBE)", "signs": "agree"}, "rates": {"about": "By transition-state theory, at kT/h over the highest in free energy of the top and the two sides, with no tunnelling, diffusion or count of equivalent paths. Where two fragments meet, a constant is per site, and is to be multiplied by both coverages. The adsorbate's atoms vibrate harmonically on a rigid slab, with imaginary modes and those under 50 cm⁻¹ raised to that, which understates the entropy of what is loosely bound.", "°C": [200, 300, 400], "forward": {"rev-vdW-DF2_zero_point_change_to_the_top_eV": -0.21, "rev-vdW-DF2_prefactor_over_the_top_at_300_°C_per_s": "1.1e+13", "log10_rate_constant_per_s": {"rev-vdW-DF2": [-3.4, -0.5, 1.6], "r²SCAN+rVV10": [-4.8, -1.6, 0.6], "optB88-vdW": [-4.3, -1.2, 1.0], "RPBE": [-4.0, -1.0, 1.2], "range": [1.4, 1.1, 1.0], "range_without_RPBE": [1.4, 1.1, 1.0]}}, "backward": {"rev-vdW-DF2_zero_point_change_to_the_top_eV": -0.09, "rev-vdW-DF2_prefactor_over_the_top_at_300_°C_per_s": "5.2e+12", "log10_rate_constant_per_s": {"rev-vdW-DF2": [4.9, 6.3, 7.3], "r²SCAN+rVV10": [3.0, 4.8, 6.0], "optB88-vdW": [4.2, 5.7, 6.8], "RPBE": [4.6, 6.1, 7.1], "range": [1.9, 1.5, 1.3], "range_without_RPBE": [1.9, 1.5, 1.3]}}, "from_the_gas": {"about": "Of an ideal gas that is trapped at every collision, and then either leaves or takes this step, on 15 sites a nm².", "collisions_per_site_and_s_at_10_Pa": [11000.0, 10000.0, 9200.0], "log10_chance_per_collision": {"rev-vdW-DF2": [0.0, 0.0, 0.0], "r²SCAN+rVV10": [0.0, 0.0, 0.0], "optB88-vdW": [0.0, 0.0, 0.0], "RPBE": [-5.4, -5.3, -5.2], "range": [5.4, 5.3, 5.2], "range_without_RPBE": [0.0, 0.0, 0.0]}}}, "in_rev-vdW-DF2": {"apart": {"CH3CH2CCH*": "C to 1 Co and 1 Si (×2)", "CH3CH2CC*": "C to 1 Co and 1 Si (×2)", "H*": "H to 1 Co and 1 Si"}, "along_the_path": {"before": {"eV_against_the_top_on_the_structures_mesh": -0.78, "parting_C1–H2_Å": 1.11, "bonded": "C to 1 Co and 1 Si (×2)"}, "top": {"eV_against_the_top_on_the_structures_mesh": 0.0, "parting_C1–H2_Å": 1.59, "bonded": "C to 1 Co and 1 Si (×2)"}, "after": {"eV_against_the_top_on_the_structures_mesh": -0.8, "parting_C1–H2_Å": 2.79, "bonded": "C to 1 Co and 1 Si (×2); H to 1 Co and 1 Si"}}, "at_the_top": {"bonds_to_the_slab_Å": {"C1–Si(s)": [1.85], "C1–Co(s)": [2.0], "C3–Si(s)": [1.96], "C3–Co(s)": [2.07]}, "own_bonds_Å": {"C1–C3": 1.37, "C3–C4": 1.51, "C4–C7": 1.52}, "bader_charge_e": -1.51, "bader_charges_e": {"C1": -0.93, "C3": -0.64, "C4": 0.07, "C7": 0.03}, "work_function_eV": {"clean": 5.09, "with_it": 4.63}, "d_band_centre_of_the_bonded_atoms_when_clean_eV": -1.17, "largest_move_of_a_slab_atom_Å": 0.35, "wavenumbers_cm-1": "1232i 60 102 124 217 263 325 372 435 458 611 718 748 853 939 1024 1042 1055 1237 1288 1361 1387 1411 1435 1440 2903 2929 2943 2991 3012", "structure_Å": "C1 0.00 0.00 1.02; H2 -1.51 -0.34 0.64; C3 0.09 1.25 1.58; C4 0.28 1.61 3.03; H5 0.93 0.84 3.48; H6 -0.71 1.51 3.52; C7 0.85 3.00 3.31; H8 0.22 3.79 2.87; H9 0.90 3.17 4.40; H10 1.86 3.11 2.90; Co(s) 1.40 1.00 0.00; Si(s) 0.86 -1.37 0.11; Si(s) -0.48 2.53 0.20"}}, "notes": ["No barrier was sought between the gas and its adsorbed state."], "run_times": ["a search for a fragment's poses with the learned potential PET-MAD (100 atoms): 851 s on 16 vCPUs (AMD EPYC).", "a search for a step's saddles with the learned potential PET-MAD (100 atoms): 1,738 s on 16 vCPUs (Intel Xeon).", "rev-vdW-DF2 search for a saddle and its ends in our DFT code, with the learned potential PET-MAD choosing the steps, 2 runs (100 atoms): 573 to 874 s each on 16 vCPUs (Intel Xeon).", "rev-vdW-DF2 relaxation of a slab in our DFT code (90 atoms): 25 s on 16 vCPUs (AMD EPYC).", "rev-vdW-DF2 single point on a slab in our DFT code, with a search for lower electronic states, 3 runs (90 to 100 atoms): 59 to 567 s each on 16 vCPUs (AMD EPYC, Intel Xeon).", "r²SCAN+rVV10 single point on a slab in our DFT code, with a search for lower electronic states, 2 runs (90 to 100 atoms): 132 to 208 s each on 16 vCPUs (AMD EPYC, Intel Xeon).", "optB88-vdW single point on a slab in our DFT code, with a search for lower electronic states, 2 runs (90 to 100 atoms): 44 to 154 s each on 16 vCPUs (AMD EPYC, Intel Xeon).", "RPBE single point on a slab in our DFT code, with a search for lower electronic states, 2 runs (90 to 100 atoms): 38 to 63 s each on 16 vCPUs (AMD EPYC, Intel Xeon).", "searches for saddles and their ends with a learned potential, and not DFT (100 atoms): 27 s on one shared H100.", "rev-vdW-DF2 force constants of an adsorbate by finite differences in our DFT code, 2 runs (100 atoms): 504 to 540 s each on 16 vCPUs (AMD EPYC, Intel Xeon)."]}